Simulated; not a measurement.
{"formula": "PbZrO3", "space_group": "Pbam", "property": "point defect", "of": {"defect": "O vacancy", "site": ["O", "4e", 0, 0, 0.2964]}, "method": {"name": "r²SCAN supercell at one k-point, searched from several starting structures in PBEsol, corrected for its size, and set against HSE06's band edges, with the energies of the states that are stable or nearly so from a larger supercell of 160 atoms", "program": "VASP 6.6.1, with our DFT code for the band edges and the permittivity, and pydefect 0.10.1 for the correction", "known_error": "Seven anion vacancies' levels were 0.6 eV from measured ones on average; formation energies were 0.5 eV off for Schottky and Frenkel pairs, nearly all in halides, and a like calculation of neutral oxygen vacancies was 0.8 eV off; those tests had no larger supercell."}, "notes": ["An element's sites are numbered in the order in which the structure lists them. In such a compound of Pb, HSE06's gap may be too wide as well as too narrow, and the levels' depths err with it. The edges' error also passes into the formation energies of charged states, and of those with a shallow or localised carrier.", "The remaining notes are on the crystal's structure and ground state.", "The gap in r²SCAN is typically 20 to 30% too narrow, by our tests.", "With spin–orbit coupling a gap in r²SCAN is usually too narrow, so it needn't be nearer the real one than the gap without."], "caution": "Some of these results are doubtful; see the notes after them.", "values": {"host_band_gap_eV": 3.86, "stable_charges": [2, 0, -2], "further_charges_may_be_stable": true, "transition_levels": [{"charges": "+2/0", "above_valence_band_eV": 2.77, "below_conduction_band_eV": 1.09}, {"charges": "0/-2", "above_valence_band_eV": 3.52, "below_conduction_band_eV": 0.34}], "formation_energy_with_fermi_level_at_valence_band_top_eV": {"+2": -2.9, "+1": -0.01, "0": 2.64, "-1": 6.38, "-2": 9.68}, "formation_energy_with_fermi_level_in_mid_gap_eV": 0.96, "growth_for_these_energies": {"favours_the_defect": "most", "chemical_potentials_from_elements_at_0_K_eV": {"O": -2.5}, "in_equilibrium_with": ["the phases into which the crystal would decompose, in its place", "elemental Pb", "solid PbO from the Materials Project"]}, "opposite_growth": {"chemical_potentials_from_elements_at_0_K_eV": {"O": -1.1}, "in_equilibrium_with": ["the phases into which the crystal would decompose, in its place", "O₂ gas at 1000 K and 1 bar"], "adds_to_formation_energy_eV": 1.4}, "capture_of_a_carrier": {"charge_before": 0, "captures": "hole", "zero_phonon_line_eV": 2.65, "relaxation_energy_eV": 0.8, "mean_phonon_energy_meV": 41, "huang_rhys_factor": null, "classical_barrier_to_nonradiative_capture_eV": 1.06, "emission_peak_if_radiative_eV": 1.85, "emission_width_at_300_K_eV": 0.52}}, "structure": {"cell": {"a": 5.917, "b": 11.825, "c": 8.221}, "sites": [["Pb", "4g", 0.2027, 0.1302, 0], ["Pb", "4h", 0.1936, 0.1243, 0.5], ["Zr", "8i", 0.2397, 0.3762, 0.2504], ["O", "4e", 0, 0, 0.2964], ["O", "4f", 0, 0.5, 0.269], ["O", "4g", 0.1987, 0.9031, 0], ["O", "4h", 0.2233, 0.8444, 0.5], ["O", "8i", 0.0328, 0.2383, 0.2205]], "relaxed_in": "r²SCAN", "starting_structure": "a measured one from the Crystallography Open Database"}, "ground_state": {"method": "r²SCAN", "program": "our DFT code", "energy_above_hull_meV_per_atom": 34, "magnetic_order": "none"}, "notes_on_the_results": {"notes": ["Charges from +2 to −4 were calculated, in a supercell of 80 atoms whose images lie 10.1 Å apart. There, at one mean-value k-point, away from Γ, VASP relaxed 40 defect structures with PBEsol, and then, with r²SCAN, the best at each charge that the defect held. A relaxation stops, often at its first step in the second functional, once it is predicted to gain under 4 meV more in the first or 8 meV in the second, and that gain is counted. One that runs out of steps may have up to 50 meV left. The size correction (after Kumagai and Oba) uses a static permittivity of 45 to 153 by axis. Each of three sites of O had its own search through the charges. The numbers here are for the site O1, on which the defect costs least in r²SCAN, to within 0.1 eV, in mid-gap. Of the five sites that O has, only three were calculated.", "Aligned by the mean electrostatic potential, HSE06's valence-band top lies 0.44 eV below r²SCAN's, and its conduction-band bottom 0.14 eV above r²SCAN's, whose gap is 3.27 eV with the supercell's settings. These values leave out spin–orbit coupling, which narrows the ground state's gap by 0.29 eV. Unless it is said below, a deep level stays put while those edges move, so its depth changes by that edge's shift.", "With r²SCAN, VASP also relaxed the states that are stable or nearly so in a larger supercell, of 160 atoms whose images lie 14.4 Å apart, and corrected them likewise. That changed their energies by −0.01 eV at +2, −0.02 eV at +1, −0.02 eV at 0, −0.02 eV at −1, 0.00 eV at −2, −0.05 eV at −3 and −0.33 eV at −4. The results include those changes, while the structures, the relaxation that follows a capture and any other state's energy are the first cell's. Counting from the valence-band top, the first cell alone gave (+2/0) at 2.77 eV; (0/−2) at 3.51 eV; (−2/−4) at 3.70 eV. Not all of that is settled. A still larger cell might move (−2/−4) by up to as much again, either way.", "The level (+2/0) takes more than one electron at once (negative U), and there the charge +1 lies 0.12 eV higher. The level (0/−2) takes more than one electron at once (negative U), and there the charge −1 lies 0.23 eV higher.", "At a charge of +2, its 2 nearest Zr (at first 2.16 Å away) move about 0.15 Å outwards, and its 2 nearest Pb (at first 2.50 Å away) move about 0.25 Å outwards. At a charge of 0, its 2 nearest Zr (at first 2.16 Å away) move about 0.15 Å outwards, and its 2 nearest Pb (at first 2.50 Å away) move about 0.3 Å inwards. At a charge of −2, its 2 nearest Zr (at first 2.16 Å away) move about 0.15 Å outwards, and its 2 nearest Pb (at first 2.50 Å away) move by 0.3 to 0.6 Å inwards. At a charge of −4, its 2 nearest Zr (at first 2.16 Å away) move about 0.25 Å inwards, and its 2 nearest Pb (at first 2.50 Å away) move about 0.1 Å inwards.", "These energies put the crystal 34 meV per atom above its competing phases of other formulas, so it is taken as level with them, which narrows the chemical potentials' range or fixes them.", "At a charge of 0 the defect can capture a hole from the valence-band top, which frees 2.65 eV. The atoms then move, by 7.0 amu^½ Å in mass-weighted distance, and give 0.80 eV to phonons, so the emission peaks at 1.85 eV. Of that relaxation, 0.30 eV is the correction for the cell's size, mostly for the ions' polarisation beyond it. The motion and its forces are only those within the cell. By the forces that set off that motion, the phonons' mean energy is 41 meV, and so the Huang–Rhys factor is 20. That makes the band 0.43 eV wide at half its height in the cold, and 0.52 eV at 300 K. The two states' parabolas cross 1.1 eV up, which is the classical barrier to capture without light. Any error in HSE06's gap passes into these energies. This capture is at the level (+1/0), 2.65 eV above the valence-band top and 1.21 eV below the conduction-band bottom. That isn't among the levels above, since the state at a charge of +1 misses being stable by 0.12 eV where it comes nearest. In that state, with one unpaired electron and 33% of the atoms' spin on two Pb, its 2 nearest Zr (at first 2.16 Å away) move about 0.15 Å outwards, and its 2 nearest Pb (at first 2.50 Å away) move by under 0.05 Å on average. Stiff modes rule the phonons' mean energy, and far softer ones the atoms' motion, so that Huang–Rhys factor can't be trusted. The hole is taken from its band's edge, though by this method it first traps itself in this crystal, by perhaps 0.29 eV, which would lower the zero-phonon line by as much. In our tests in GaN, this method's emission peaks were 0.15 to 0.9 eV too low.", "At a charge of −4 the defect has more electrons than its kind usually holds. The extra electrons may be trapped on the host's atoms beside it, and no run shows whether they would be lower if trapped far away.", "The levels on the other sites are only for information, and are from r²SCAN's energies in the first supercell, counted from HSE06's valence-band top. On O3 it costs 0.35 eV more in mid-gap, and has (+2/0) at 2.70 eV; (0/−2) at 3.47 eV. On O2 it costs 0.62 eV more in mid-gap, and has (+2/0) at 2.80 eV; (0/−2) at 3.30 eV.", "A charge more negative than −2 would be unusual for this defect, and isn't counted. Whether a charge more negative than −2 is stable isn't known, since that turns on an energy that this method can't give.", "These numbers aren't settled, and are only for information. With the Fermi level at the valence-band top, the formation energy came out at 13.39 eV at a charge of −3 and 16.76 eV at −4. Counted from the valence-band top, the runs put the level (−2/−4) at 3.54 eV.", "O₂ is taken as no richer than at 1000 K and 1 bar, and all else is at 0 K. With the Fermi level less than 1.45 eV above the valence-band top its energy is below zero, so it would form until it had pushed the Fermi level back.", "The remaining notes are on the crystal's structure and ground state.", "The ground state's band edges weren't searched for again with spin–orbit coupling, so its gap with that may be too wide."]}, "run_times": {"this_property": ["Our DFT code, r²SCAN single point (40 atoms, 16 k-points): 17 s on 4 vCPUs (AMD EPYC).", "Our DFT code, HSE06 single point with band energies (40 atoms, 18 k-points, bands at 5 k-points): 3.3 min on 32 vCPUs (AMD EPYC).", "Our DFT code, r²SCAN single point with band energies (40 atoms, 32 k-points, bands at 4 k-points): 9 s on 16 vCPUs (AMD EPYC).", "Our DFT code, r²SCAN DFPT Γ-point phonons, permittivity and Born charges with their ground state (40 atoms, 16 k-points, further k-points of its own for the field's response): 2.6 min on 16 vCPUs (AMD EPYC).", "Our DFT code, r²SCAN DFPT Γ-point phonons with their ground state (40 atoms, 72 k-points): 5.9 min on 16 vCPUs (AMD EPYC).", "pydefect, finite-size charge corrections, 55 runs: 2 to 5 s each on 4 vCPUs, summing to 2.1 min.", "Its runs, timed or not, include those on the perfect crystal, and any on an element, but not those behind its hull of competing phases."]}}